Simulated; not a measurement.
{"title": "Co-reactant's ligand exchange, on α-cristobalite SiO₂(101) with 4.9 single silanols per nm²: first Si₂Cl₆ binds at O–H and loses Cl as HCl; and in this step H₂O replaces the grafted group's Cl with OH, releasing HCl, helped by one H₂O from the gas, which passes the proton on", "sort": "co-reactant's ligand exchange", "process": "Steps of this sort occur in a co-reactant's half-cycle of atomic layer deposition. These molecules and this surface are one of many combinations that were calculated for comparison, and need not be a working process.", "equation": "O–Si(SiCl₃)Cl₂* + H₂O + H₂O → O–Si(SiCl₃)Cl(OH)* + HCl + H₂O", "notation": "A star marks what is bound to the surface. The atoms before a grafted atom count the surface's hydrogens that its ligands have taken, and it may be bonded to more. SiCl₃ is trichlorosilyl. Energies from the gas include the helping molecule's own adsorption.", "surface": "α-cristobalite SiO₂(101) with 4.9 single silanols per nm², carrying the product of O–H* + Si₂Cl₆ → O–Si(SiCl₃)Cl₂* + HCl. Its Si atom is bonded to one O of the face's own", "molecules": ["Si₂Cl₆, hexachlorodisilane (HCDS)", "H₂O, water", "HCl, hydrogen chloride"], "series": [{"series": "on α-cristobalite SiO₂(101) with 4.9 single silanols per nm²: first a precursor of Si binds at O–H and loses Cl as HCl; and in this step H₂O replaces the grafted group's Cl with OH, releasing HCl, helped by one H₂O from the gas, which passes the proton on", "what_changes": "the rest of the precursor", "here": "Si₂Cl₆"}, {"series": "on α-cristobalite SiO₂(101) with 4.9 single silanols per nm²: first Si₂Cl₆ binds at O–H and loses Cl as HCl; and in this step H₂O replaces the grafted group's Cl with OH, releasing HCl, with or without a helper, whose own adsorption counts in energies from the gas", "what_changes": "the helping molecule", "here": "one H₂O from the gas, which passes the proton on"}], "method": {"slab": "The slab was cut from the bulk crystal, with two sheets of tetrahedra. Its lowest layers are held at the bulk's places, and their cut bonds are capped with H. Its top was annealed with the learned potential PET-MAD-S 1.6, and r²SCAN+rVV10 then chose among several forms. The cell has r²SCAN+rVV10's own lattice constants. For this record DFT relaxed all but the 40 held atoms of the slab's 118 (Si₃₄H₁₅O₆₄Cl₅), in a periodic cell of 12.86 by 12.86 Å at 99° (1.63 nm²) that is 25 Å high.", "dft": "Plane-wave PAW DFT in our DFT code, with a cutoff of 540 eV (around which the plane waves fade out), the Γ point alone, Gaussian smearing of 0.01 eV and a dipole correction. Each gas is one molecule in a box, at the same cutoff. Structures were converged on r²SCAN+rVV10's own forces, to 0.03 eV/Å unless a doubt says otherwise, by our optimiser, in which a learned potential only chooses the next point. Each energy is then a single point with a search for lower electronic states, magnetic ones included. The values in HSE06-D3(BJ), rev-vdW-DF2, RPBE and ωB97M-V are such single points on r²SCAN+rVV10's structures, and not those methods' own minima or saddles. RPBE has no dispersion term, so can put a state that dispersion binds, as it does a large adsorbed molecule, far too high.", "search": "Paths were searched with the potential PET-MAD (PET-MAD-S 1.6, learned from r²SCAN without spin), with D3(BJ) added. From 2 choices of reacting atoms it relaxed 224 poses with the bonds half made, tried to climb from 41 of them to saddles, and drove the bonds from 20 other starts, and found 11 paths, repeats included. A second learned potential made 186 further searches for saddles and relaxed 200 poses of the adsorbed gas. The path that is given began as the second potential's proposal. 7 of the lowest paths were then tried in DFT. The record gives one that runs downhill from the gas if there is one, and otherwise the lowest, preferring those without side reactions. Each saddle has a negative curvature in DFT, and was followed down on both sides. A lower path, or another reaction altogether, may exist. Any barrier between the gas and the path's start wasn't searched for in DFT.", "clusters": "A value “on a cluster” is the slab's in ωB97M-V, plus the named method's less ωB97M-V's on H8Cl2O3Si2, which is cut from each structure around the reacting atoms, with H on its 4 cut bonds. A gas is its own cluster. Those runs are our DFT code's, all-electron and scalar-relativistic, with the functionals in x2c-TZVPPall with added diffuse functions, and with no counterpoise correction. CCSD(T) is on restricted Hartree–Fock orbitals, with a frozen core and frozen natural orbitals, in x2c-TZVPPall, and MP2 adds the step to x2c-QZVPPall with diffuse functions, without extrapolating. Whatever the cluster leaves out, such as most of a molecule's binding by dispersion, stays the hybrid's. As a test of the cut, the change from r²SCAN+rVV10 to ωB97M-V in the barrier differs by 0.04 eV between cluster and slab, or 8% of that value.", "zero_point_terms": "They are harmonic, from the vibrations of 11 atoms at and around the reacting bonds, with all the others held. Each is for r²SCAN+rVV10's own states, and needn't suit a method whose value is between others.", "warnings": "The optimiser's points go through the program's interface for dynamics, which can warn of a trajectory's energy whenever the search jumps to an unrelated structure. A real change of electronic state at a given structure shows against its single point, and is then listed as a doubt."}, "known_errors": ["This sort of step missed our check against measurements. Against 4 measured apparent activation energies, of silanes with silica's OH and of water with Al–CH₃, with zero-point terms added, r²SCAN+rVV10 was off by 0.27 eV on average (31% of their mean size), and too low in 2. On the same structures the error was 0.26 eV (30%) in HSE06-D3(BJ), 0.28 eV (33%) in rev-vdW-DF2, 0.48 eV (56%) in RPBE. Of 5 differences over 0.3 eV between those cases, r²SCAN+rVV10 had the right sign in 3, and was off by 0.45 eV (55%) on average. One reference was measured in supercritical CO₂, and one is our slope through two measured rates. No barrier of a metal precursor, or on a nitride, was checked. As a rough test of energies, one molecule's ligand exchanges in r²SCAN+rVV10 released this share of a whole cycle's measured heat, which includes the film's condensation: 72% for Al₂O₃.", "In 97 random steps of this kind, searched with one potential, a second search with twice the tries found a path more than 0.1 eV lower, or one with no barrier, in 16, where barriers averaged 0.9 eV. Three slower ones hadn't ended, and neither search can find a mechanism that wasn't among its routes.", "On our structures, mostly of non-metals, VASP's single points repeated 133 of r²SCAN+rVV10's barriers to 0.008 eV on average (1% of their mean size), and 159 reaction energies to 0.012 eV (1%). A finer k-mesh moved such values by under 0.01 eV on average (under 1%), and by 0.17 eV at most.", "Energies are electronic ones, extrapolated to no smearing, with no zero-point, thermal or entropy terms and no spin–orbit coupling. They hold for this slab and coverage, and the slab's size wasn't varied for this case."], "reacting_bonds": {"site_and_mechanism": "at the grafted Si, with H₂O passing the proton on", "bonds_to_form": ["H120–O122", "H123–Cl118", "Si112–O119"], "bonds_to_break": ["O122–H123", "O119–H120", "Si112–Cl118"]}, "outcome": "Two saddles were found on the path. The path's largest rise is from the adsorbed complex to the products apart.", "values": [{"quantity": "barrier", "definition": "The energy of saddle 2 less that of the adsorbed complex. It's the path's largest rise from a minimum to a later saddle. The path itself starts 0.31 eV above the latter, and no barrier between those two was calculated.", "eV": {"r²SCAN+rVV10": 0.57, "CCSD(T) on a cluster": 0.78, "HSE06-D3(BJ)": 0.7, "rev-vdW-DF2": 0.64, "RPBE": 0.81, "ωB97M-V": 0.67}, "agreement": "The slab's 4 methods with dispersion span 0.13 eV, or 23% of r²SCAN+rVV10's value.", "zero_point_term_to_add_eV": {"r²SCAN+rVV10": -0.04}}, {"quantity": "saddle's energy from the gas", "definition": "The energy of saddle 2 less that of the reactants apart. It's negative where the saddle lies below the gas's level.", "eV": {"r²SCAN+rVV10": -0.63, "CCSD(T) on a cluster": -0.31, "HSE06-D3(BJ)": -0.45, "rev-vdW-DF2": -0.48, "RPBE": 0.27, "ωB97M-V": -0.44}, "agreement": "The slab's 4 methods with dispersion agree on the sign, and span 0.19 eV, or 30% of r²SCAN+rVV10's value. RPBE, without dispersion, has the opposite sign to r²SCAN+rVV10.", "zero_point_term_to_add_eV": {"r²SCAN+rVV10": 0.16}}, {"quantity": "reverse barrier", "definition": "The energy of saddle 2 less that of the path's end. It's the largest such rise on the way back from the path's end.", "eV": {"r²SCAN+rVV10": 0.19, "CCSD(T) on a cluster": 0.34, "HSE06-D3(BJ)": 0.19, "rev-vdW-DF2": 0.2, "RPBE": 0.37, "ωB97M-V": 0.24}, "agreement": "The slab's 4 methods with dispersion span 0.05 eV, or 26% of r²SCAN+rVV10's value.", "zero_point_term_to_add_eV": {"r²SCAN+rVV10": 0.07}}, {"quantity": "largest rise", "definition": "Each method's own largest rise from one state to a later one, between the reactants and the products, among the states that it calculated. In r²SCAN+rVV10 it's from the adsorbed complex to the products apart.", "eV": {"r²SCAN+rVV10": 1.25, "CCSD(T) on a cluster": 1.12, "HSE06-D3(BJ)": 1.29, "rev-vdW-DF2": 1.19, "RPBE": 0.81, "ωB97M-V": 1.16}, "agreement": "The slab's 4 methods with dispersion span 0.13 eV, or 10% of r²SCAN+rVV10's value.", "zero_point_term_to_add_eV": {"r²SCAN+rVV10": -0.25}}, {"quantity": "adsorption energy", "definition": "The energy of the adsorbed complex less that of the reactants apart. It's negative where the gas binds, before it reacts. Only places near the reacting sites were searched.", "eV": {"r²SCAN+rVV10": -1.2, "CCSD(T) on a cluster": -1.09, "HSE06-D3(BJ)": -1.15, "rev-vdW-DF2": -1.12, "RPBE": -0.54, "ωB97M-V": -1.1}, "agreement": "The slab's 4 methods with dispersion agree on the sign, and span 0.10 eV, or 8% of r²SCAN+rVV10's value. RPBE, without dispersion, has the same sign as r²SCAN+rVV10.", "zero_point_term_to_add_eV": {"r²SCAN+rVV10": 0.2}}, {"quantity": "reaction energy", "definition": "The energy of the products apart less that of the reactants apart. It's negative where the step releases energy. The surface after was relaxed from this path's end, and may not be in its lowest form.", "eV": {"r²SCAN+rVV10": 0.04, "CCSD(T) on a cluster": 0.03, "HSE06-D3(BJ)": 0.14, "rev-vdW-DF2": 0.07, "RPBE": -0.03, "ωB97M-V": 0.06}, "agreement": "The slab's 4 methods with dispersion agree on the sign, and span 0.10 eV.", "zero_point_term_to_add_eV": {"r²SCAN+rVV10": -0.05}}, {"quantity": "reaction energy to the lowest product found", "definition": "The same equation's energy, to the lowest product of a separate search over sites and conformers, which a learned potential proposed and DFT relaxed. No path to that product was calculated. This case's series take this value. Its route or site, before it relaxed: at the grafted Si, with H₂O passing the proton on. In it Si112 is bonded to O105, O119, Cl118 and Si114; O119 is bonded to H121 and Si112.", "eV": {"r²SCAN+rVV10": -0.3, "HSE06-D3(BJ)": -0.22, "rev-vdW-DF2": -0.26, "RPBE": -0.14, "ωB97M-V": -0.27}, "agreement": "The slab's 4 methods with dispersion agree on the sign, and span 0.08 eV, or 27% of r²SCAN+rVV10's value. RPBE, without dispersion, has the same sign as r²SCAN+rVV10."}, {"quantity": "reaction energy before anything leaves", "definition": "The energy of the path's end less that of the reactants apart.", "eV": {"r²SCAN+rVV10": -0.83, "CCSD(T) on a cluster": -0.65, "HSE06-D3(BJ)": -0.64, "rev-vdW-DF2": -0.68, "RPBE": -0.09, "ωB97M-V": -0.67}, "agreement": "The slab's 4 methods with dispersion agree on the sign, and span 0.19 eV, or 23% of r²SCAN+rVV10's value. RPBE, without dispersion, has the same sign as r²SCAN+rVV10.", "zero_point_term_to_add_eV": {"r²SCAN+rVV10": 0.09}}, {"quantity": "desorption energy of what leaves", "definition": "The energy of the products apart less that of the path's end. It includes the surface's relaxation afterwards, and no barrier to it was searched for.", "eV": {"r²SCAN+rVV10": 0.87, "CCSD(T) on a cluster": 0.68, "HSE06-D3(BJ)": 0.79, "rev-vdW-DF2": 0.74, "RPBE": 0.07, "ωB97M-V": 0.73}, "agreement": "The slab's 4 methods with dispersion agree on the sign, and span 0.14 eV, or 16% of r²SCAN+rVV10's value. RPBE, without dispersion, has the same sign as r²SCAN+rVV10.", "zero_point_term_to_add_eV": {"r²SCAN+rVV10": -0.14}}], "rate_constants": {"about": "log₁₀ of rates in s⁻¹ over one saddle at one site, by harmonic transition-state theory. Each takes its method's energies, and r²SCAN+rVV10's quantum vibrations of the atoms that the zero-point terms cover, with those under 50 cm⁻¹ raised to that. The spread is that of the methods with dispersion. It isn't the whole error, since tunnelling, other paths, anharmonic motion and the other atoms' entropy are left out. None is given where a barrier is too low for the theory, or from a molecule that the method binds by under 3kT. They haven't been checked against measurements, and aren't rates of growth or etching.", "tables": [{"of": "From the adsorbed complex over saddle 2. The molecule can desorb instead, so this doesn't rank gases by how readily they react. The products lie above this saddle, so the whole step can be far slower.", "rates": [{"celsius": 100, "log10_per_second": {"r²SCAN+rVV10": 4.3, "CCSD(T) on a cluster": 1.5, "HSE06-D3(BJ)": 2.6, "rev-vdW-DF2": 3.3, "RPBE": 1.0, "ωB97M-V": 2.9}, "spread_in_decades": 2.8}, {"celsius": 200, "log10_per_second": {"r²SCAN+rVV10": 5.7, "CCSD(T) on a cluster": 3.5, "HSE06-D3(BJ)": 4.3, "rev-vdW-DF2": 4.9, "RPBE": 3.1, "ωB97M-V": 4.6}, "spread_in_decades": 2.2}, {"celsius": 300, "log10_per_second": {"r²SCAN+rVV10": 6.6, "CCSD(T) on a cluster": 4.7, "HSE06-D3(BJ)": 5.4, "rev-vdW-DF2": 5.9, "RPBE": 4.5, "ωB97M-V": 5.7}, "spread_in_decades": 1.9}, {"celsius": 400, "log10_per_second": {"r²SCAN+rVV10": 7.2, "CCSD(T) on a cluster": 5.6, "HSE06-D3(BJ)": 6.2, "rev-vdW-DF2": 6.6, "RPBE": 5.4, "ωB97M-V": 6.5}, "spread_in_decades": 1.6}]}, {"of": "Backwards from the path's end over saddle 2. The molecule can desorb instead, so this doesn't rank gases by how readily they react.", "rates": [{"celsius": 100, "log10_per_second": {"r²SCAN+rVV10": 7.6, "CCSD(T) on a cluster": 5.7, "HSE06-D3(BJ)": 7.7, "rev-vdW-DF2": 7.5, "RPBE": null, "ωB97M-V": 7.1}, "spread_in_decades": 2.0}, {"celsius": 200, "log10_per_second": {"r²SCAN+rVV10": 8.3, "CCSD(T) on a cluster": 6.7, "HSE06-D3(BJ)": 8.3, "rev-vdW-DF2": 8.2, "RPBE": null, "ωB97M-V": 7.8}, "spread_in_decades": 1.6}, {"celsius": 300, "log10_per_second": {"r²SCAN+rVV10": 8.7, "CCSD(T) on a cluster": 7.4, "HSE06-D3(BJ)": 8.7, "rev-vdW-DF2": 8.6, "RPBE": null, "ωB97M-V": 8.3}, "spread_in_decades": 1.3}, {"celsius": 400, "log10_per_second": {"r²SCAN+rVV10": 8.9, "CCSD(T) on a cluster": 7.8, "HSE06-D3(BJ)": 8.9, "rev-vdW-DF2": 8.9, "RPBE": null, "ωB97M-V": 8.6}, "spread_in_decades": 1.1}]}]}, "states": {"about": "All of these are r²SCAN+rVV10's, unless a key names another method. An atom's number is its place in the cell, and a bonded neighbour is any atom within about 1.3 times the sum of the covalent radii, which at a saddle can be a mere contact. Energies count from the surface before the step, with any arriving gas far away. An imaginary wavenumber is from DFT's curvature along a direction that the optimiser's model gave, so its size is a lower limit. Stiff vibrations are the harmonic ones above 1300 cm⁻¹, of the atoms around the reacting bonds alone. Bader's charges are left out where their basins were doubtful, and on a slab with covalent bonds between like atoms, where their signs can mislead. Löwdin's are on another scale, and are too positive by the electrons that their orbitals miss, as their mean shows. A slab's gap and edges are those of the whole thin slab at its k-points, surface states and underside included, so they aren't the material's own. Where a molecule has no bound empty level, its LUMO is a state of its box. The dipole is the whole cell's, and is positive where its positive end is on top.", "in_order": [{"state": "the surface before the step", "is": "a minimum", "lengths_Å": {"Si112–Cl118": 2.05}, "bonded_neighbours_Å": {"Si112": "O105 1.61, Cl117 2.03, Cl118 2.05, Si114 2.34", "Cl118": "Si112 2.05"}, "bader_charges_e": {"Si112": 2.42, "Cl118": -0.77}, "loewdin_charges_e": {"Si112": 1.11, "Cl118": -0.23, "mean of all atoms": 0.07}, "gap_eV": {"r²SCAN+rVV10": 6.0, "HSE06-D3(BJ)": 6.79}, "band_edges_from_the_vacuum_eV": {"r²SCAN+rVV10": {"highest_filled": -7.78, "lowest_empty": -1.78}, "HSE06-D3(BJ)": {"highest_filled": -8.33, "lowest_empty": -1.54}}, "dipole_e_Å": -0.1}, {"state": "the first arriving gas", "is": "a molecule of H₂O", "lengths_Å": {"O119–H120": 0.96}, "stiff_vibrations_per_cm": [1642, 3811, 3913], "bonded_neighbours_Å": {"O119": "H120 0.96, H121 0.96", "H120": "O119 0.96"}, "bader_charges_e": {"O119": -1.13, "H120": 0.57}, "loewdin_charges_e": {"O119": -0.73, "H120": 0.43, "mean of all atoms": 0.04}, "homo_lumo_gap_eV": {"r²SCAN+rVV10": 7.22, "HSE06-D3(BJ)": 7.97}}, {"state": "the second arriving gas", "is": "a molecule of H₂O", "lengths_Å": {"O122–H123": 0.96}, "stiff_vibrations_per_cm": [1642, 3811, 3913], "bonded_neighbours_Å": {"O122": "H123 0.96, H124 0.96", "H123": "O122 0.96"}, "bader_charges_e": {"O122": -1.13, "H123": 0.57}, "loewdin_charges_e": {"O122": -0.73, "H123": 0.43, "mean of all atoms": 0.04}, "homo_lumo_gap_eV": {"r²SCAN+rVV10": 7.22, "HSE06-D3(BJ)": 7.97}}, {"state": "the adsorbed complex", "is": "a minimum off the path, the lowest that was found with the gas whole, which may lie at another site", "energy_eV": -1.2, "lengths_Å": {"H120–O122": 1.7, "O122–H123": 0.97, "O119–H120": 0.99, "O119–H102": 1.61, "H123–O97": 1.93}, "stiff_vibrations_per_cm": [1649, 1678, 3294, 3642, 3805, 3870], "bonded_neighbours_Å": {"O97": "H101 0.97, Si73 1.63", "H102": "O98 1.00", "O119": "H121 0.96, H120 0.99", "H120": "O119 0.99", "O122": "H124 0.96, H123 0.97", "H123": "O122 0.97"}, "bader_charges_e": {"O97": -1.46, "H102": 0.66, "O119": -1.21, "H120": 0.65, "O122": -1.2, "H123": 0.62, "sum over the atoms from the gas": 0.03}, "loewdin_charges_e": {"O97": -0.76, "H102": 0.4, "O119": -0.7, "H120": 0.4, "O122": -0.69, "H123": 0.41, "mean of all atoms": 0.07}, "gap_eV": {"r²SCAN+rVV10": 6.0, "HSE06-D3(BJ)": 6.79}, "dipole_e_Å": -0.1}, {"state": "the path's start", "is": "a minimum", "energy_eV": -0.89, "lengths_Å": {"H120–O122": 1.48, "H123–Cl118": 3.16, "Si112–O119": 1.86, "O122–H123": 0.98, "O119–H120": 1.04, "Si112–Cl118": 2.13}}, {"state": "saddle 1", "is": "a saddle", "energy_eV": -0.82, "lengths_Å": {"H120–O122": 1.36, "H123–Cl118": 3.14, "Si112–O119": 1.81, "O122–H123": 0.99, "O119–H120": 1.09, "Si112–Cl118": 2.19}, "angles_deg": {"H123–O122–H120": 105, "O119–H120–O122": 177, "O122–H123–Cl118": 84, "Si112–Cl118–H123": 99, "H120–O119–Si112": 129, "Cl118–Si112–O119": 84}, "imaginary_wavenumber_per_cm": 28, "stiff_vibrations_per_cm": [1337, 1604, 1686, 1807, 3283, 3756, 3823], "bonded_neighbours_Å": {"Si112": "O105 1.63, O119 1.81, Cl117 2.15, Cl118 2.19, Si114 2.36", "Cl118": "Si112 2.19", "O119": "H121 0.97, H120 1.09, Si112 1.81", "H120": "O119 1.09", "O122": "H124 0.96, H123 0.99", "H123": "O122 0.99"}, "bader_charges_e": {"Si112": 2.8, "Cl118": -0.76, "O119": -1.37, "H120": 0.67, "O122": -1.19, "H123": 0.65}, "loewdin_charges_e": {"Si112": 1.2, "Cl118": -0.34, "O119": -0.63, "H120": 0.39, "O122": -0.63, "H123": 0.41, "mean of all atoms": 0.07}, "gap_eV": {"r²SCAN+rVV10": 4.83, "HSE06-D3(BJ)": 5.54}, "dipole_e_Å": -0.09}, {"state": "intermediate 1", "is": "a minimum", "energy_eV": -0.98, "lengths_Å": {"H120–O122": 0.98, "H123–Cl118": 3.19, "Si112–O119": 1.65, "O122–H123": 1.01, "O119–H120": 1.82, "Si112–Cl118": 3.13}, "other_bonds_since_the_reactants": "Cl118–H124 formed"}, {"state": "saddle 2", "is": "a saddle", "energy_eV": -0.63, "lengths_Å": {"H120–O122": 1.07, "H123–Cl118": 1.93, "Si112–O119": 1.7, "O122–H123": 1.03, "O119–H120": 1.42, "Si112–Cl118": 2.54}, "angles_deg": {"H123–O122–H120": 98, "O119–H120–O122": 162, "O122–H123–Cl118": 144, "Si112–Cl118–H123": 90, "H120–O119–Si112": 117, "Cl118–Si112–O119": 82}, "imaginary_wavenumber_per_cm": 98, "stiff_vibrations_per_cm": [1491, 1674, 2145, 2771, 3746, 3777], "bonded_neighbours_Å": {"Si112": "O105 1.61, O119 1.70, Cl117 2.16, Cl118 2.54, Si114 2.34", "Cl118": "Si112 2.54", "O119": "H121 0.97, Si112 1.70", "H120": "O122 1.07", "O122": "H124 0.97, H123 1.03, H120 1.07", "H123": "O122 1.03"}, "bader_charges_e": {"Si112": 2.46, "Cl118": -0.7, "O119": -1.41, "H120": 0.68, "O122": -1.19, "H123": 0.65}, "loewdin_charges_e": {"Si112": 1.22, "Cl118": -0.43, "O119": -0.7, "H120": 0.41, "O122": -0.52, "H123": 0.39, "mean of all atoms": 0.07}, "gap_eV": {"r²SCAN+rVV10": 5.52, "HSE06-D3(BJ)": 6.24}, "dipole_e_Å": 0.09}, {"state": "the path's end", "is": "a minimum", "energy_eV": -0.83, "lengths_Å": {"H120–O122": 0.97, "H123–Cl118": 1.37, "Si112–O119": 1.64, "O122–H123": 1.53, "O119–H120": 1.96, "Si112–Cl118": 3.65}, "stiff_vibrations_per_cm": [1598, 1921, 3663, 3844, 3852], "bonded_neighbours_Å": {"Si112": "O105 1.60, O119 1.64, Cl117 2.06, Si114 2.35", "Cl118": "H123 1.37", "O119": "H121 0.96, Si112 1.64", "H120": "O122 0.97", "O122": "H124 0.96, H120 0.97", "H123": "Cl118 1.37"}, "loewdin_charges_e": {"Si112": 1.29, "Cl118": -0.28, "O119": -0.75, "H120": 0.42, "O122": -0.63, "H123": 0.27, "mean of all atoms": 0.07}, "gap_eV": {"r²SCAN+rVV10": 5.84, "HSE06-D3(BJ)": 6.75}, "dipole_e_Å": 0.3}, {"state": "the surface after the step", "is": "a minimum", "lengths_Å": {"Si112–O119": 1.62}, "stiff_vibrations_per_cm": [3861], "bonded_neighbours_Å": {"Si112": "O105 1.60, O119 1.62, Cl117 2.07, Si114 2.35", "O119": "H121 0.96, Si112 1.62"}, "loewdin_charges_e": {"Si112": 1.32, "O119": -0.74, "mean of all atoms": 0.07}, "gap_eV": {"r²SCAN+rVV10": 6.05, "HSE06-D3(BJ)": 6.87}, "band_edges_from_the_vacuum_eV": {"r²SCAN+rVV10": {"highest_filled": -7.66, "lowest_empty": -1.61}, "HSE06-D3(BJ)": {"highest_filled": -8.24, "lowest_empty": -1.37}}, "dipole_e_Å": 0.16}, {"state": "the first leaving gas", "is": "a molecule of HCl", "lengths_Å": {"H123–Cl118": 1.28}, "stiff_vibrations_per_cm": [2969], "bonded_neighbours_Å": {"Cl118": "H123 1.28", "H123": "Cl118 1.28"}, "bader_charges_e": {"Cl118": -0.29, "H123": 0.29}, "loewdin_charges_e": {"Cl118": -0.19, "H123": 0.28, "mean of all atoms": 0.05}, "homo_lumo_gap_eV": {"r²SCAN+rVV10": 7.77, "HSE06-D3(BJ)": 8.29}}, {"state": "the second leaving gas", "is": "a molecule of H₂O", "lengths_Å": {"H120–O122": 0.96}, "stiff_vibrations_per_cm": [1642, 3809, 3912], "bonded_neighbours_Å": {"H120": "O122 0.96", "O122": "H120 0.96, H124 0.96"}, "bader_charges_e": {"H120": 0.57, "O122": -1.13}, "loewdin_charges_e": {"H120": 0.43, "O122": -0.73, "mean of all atoms": 0.04}, "homo_lumo_gap_eV": {"r²SCAN+rVV10": 7.22, "HSE06-D3(BJ)": 7.97}}]}, "structures": {"about": "Positions in Å of the reacting groups and the atoms that hold them, with the vacuum along +z. The slab is periodic in its plane, so two bonded atoms may be printed a cell apart. The minima and saddles are r²SCAN+rVV10's.", "the path's start": "O105 4.98 11.68 14.28; Si112 5.70 11.56 15.76; Si114 3.64 11.16 16.85; Cl117 6.06 13.33 16.81; Cl118 6.43 9.72 16.54; O119 7.36 11.70 14.94; H120 8.25 11.39 15.38; H121 7.48 12.45 14.34; O122 9.50 10.76 15.86; H123 9.40 9.87 15.46; H124 9.48 10.62 16.81", "saddle 1": "O105 4.97 11.60 14.22; Si112 5.49 11.81 15.75; Si114 3.49 11.51 16.98; Cl117 5.49 13.91 16.19; Cl118 6.06 9.82 16.47; O119 7.26 12.00 15.43; H120 8.08 11.34 15.71; H121 7.54 12.91 15.24; O122 9.14 10.55 16.02; H123 9.03 9.75 15.45; H124 9.03 10.24 16.92", "saddle 2": "O105 4.93 11.63 14.19; Si112 4.99 12.05 15.75; Si114 3.37 11.09 17.14; Cl117 4.17 14.05 15.66; Cl118 6.08 9.79 16.13; O119 6.52 12.61 16.24; H120 7.65 11.98 15.67; H121 6.52 13.58 16.24; O122 8.28 11.28 15.18; H123 7.72 10.43 15.36; H124 9.15 11.17 15.57", "the path's end": "O105 4.96 11.75 14.30; Si112 4.76 12.41 15.75; Si114 3.22 11.20 17.05; Cl117 3.99 14.32 15.58; Cl118 6.32 9.18 16.38; O119 6.23 12.55 16.45; H120 7.84 11.82 15.59; H121 6.28 12.94 17.33; O122 8.20 11.01 15.19; H123 7.28 9.95 15.80; H124 9.12 10.92 15.46"}, "run_times": ["search for the lowest product with the learned potential PET-MAD and D3(BJ), 2 runs (120 to 124 atoms): 451 to 592 s each on 16 vCPUs (AMD EPYC).", "first guesses at the step's saddles with the learned potential PET-MAD and D3(BJ), 2 runs (120 to 124 atoms): 275 to 280 s each on 16 vCPUs (Intel Xeon).", "relaxations with a learned potential, and not DFT, 3 runs (118 to 124 atoms): 41 to 62 s each on one shared H100.", "checks of the proposed structures with the learned potential PET-MAD and D3(BJ), 3 runs (120 to 124 atoms): 32 to 2,403 s each on 8 vCPUs (AMD EPYC, Intel Xeon).", "r²SCAN+rVV10 relaxation in our DFT code, with the learned potential PET-MAD choosing the steps, 17 runs (112 to 124 atoms): 29 to 133 s each on 16 vCPUs (AMD EPYC, Intel Xeon).", "r²SCAN+rVV10 single point in our DFT code, with a search for lower electronic states, 22 runs (112 to 124 atoms): 43 to 215 s each on 16 vCPUs (AMD EPYC, Intel Xeon).", "r²SCAN+rVV10 relaxation of a molecule in our DFT code, with the learned potential PET-MAD choosing the steps, 4 runs (2 to 8 atoms): 12 to 18 s each on 8 vCPUs (AMD EPYC).", "r²SCAN+rVV10 single point of a molecule in our DFT code, with a search for lower electronic states, 4 runs (2 to 8 atoms): 15 to 25 s each on 8 vCPUs (AMD EPYC).", "search for the step's paths with the learned potential PET-MAD and D3(BJ) (124 atoms): 11,749 s on 16 vCPUs (AMD EPYC).", "searches for saddles and their ends with a learned potential, and not DFT, 3 runs (124 atoms): 53 to 729 s each on one shared H100.", "turning groups about their bonds, with no energies: 2 s on 4 vCPUs (Intel Xeon).", "r²SCAN+rVV10 search for saddles and their ends in our DFT code, with the learned potential PET-MAD choosing the steps, 4 runs (124 atoms): 309 to 4,765 s each on 16 vCPUs (AMD EPYC, Intel Xeon).", "rev-vdW-DF2 single point in our DFT code, with a search for lower electronic states, 2 runs (118 to 119 atoms): 44 to 49 s each on 16 vCPUs (AMD EPYC, Intel Xeon).", "RPBE single point in our DFT code, with a search for lower electronic states, 2 runs (118 to 119 atoms): 28 to 88 s each on 16 vCPUs (AMD EPYC, Intel Xeon).", "HSE06-D3(BJ) single point in our DFT code, with a search for lower electronic states (119 atoms): 17 s on one H100.", "ωB97M-V single point in our DFT code, with a search for lower electronic states (119 atoms): 26 s on one H100.", "rev-vdW-DF2 single point of a molecule in our DFT code, with a search for lower electronic states, 3 runs (2 to 3 atoms): 11 to 19 s each on 8 vCPUs (AMD EPYC).", "RPBE single point of a molecule in our DFT code, with a search for lower electronic states, 3 runs (2 to 3 atoms): 6 to 10 s each on 8 vCPUs (AMD EPYC).", "HSE06-D3(BJ) single point of a molecule in our DFT code, with a search for lower electronic states, 3 runs (2 to 3 atoms): 12 to 18 s each on 8 vCPUs (AMD EPYC).", "ωB97M-V single point of a molecule in our DFT code, with a search for lower electronic states, 3 runs (2 to 3 atoms): 34 to 51 s each on 8 vCPUs (AMD EPYC).", "HSE06-D3(BJ) single point in our DFT code, with a search for lower electronic states (118 atoms): 12 s on one H200.", "ωB97M-V single point in our DFT code, with a search for lower electronic states (118 atoms): 32 s on one H200.", "rev-vdW-DF2 single points on 5 structures in our DFT code, with a search for lower electronic states (124 atoms): 185 s on 16 vCPUs (AMD EPYC).", "RPBE single points on 5 structures in our DFT code, with a search for lower electronic states (124 atoms): 141 s on 16 vCPUs (AMD EPYC).", "HSE06-D3(BJ) single points on 5 structures in our DFT code, with a search for lower electronic states (124 atoms): 68 s on one H100.", "ωB97M-V single points on 5 structures in our DFT code, with a search for lower electronic states (124 atoms): 165 s on one H100.", "r²SCAN+rVV10 force constants by finite differences in our DFT code, 6 runs (118 to 124 atoms): 281 to 1,388 s each on 16 vCPUs (AMD EPYC, Intel Xeon).", "r²SCAN+rVV10 force constants by finite differences in our DFT code, 3 runs (2 to 3 atoms): 35 to 58 s each on 8 vCPUs (AMD EPYC).", "single points of a molecule or a capped cluster in HSE06-D3(BJ), ωB97M-V, r²SCAN+rVV10, in a triple-zeta basis, in our DFT code, 9 runs (2 to 15 atoms): 4 to 20 s each on 8 vCPUs (AMD EPYC, Intel Xeon).", "CCSD(T) of a molecule or a capped cluster in a triple-zeta basis, with MP2 in a quadruple-zeta one, in our DFT code, 5 runs (2 to 10 atoms): 4 to 73 s each on 8 vCPUs (AMD EPYC, Intel Xeon).", "CCSD(T) of a molecule or a capped cluster in a triple-zeta basis, with MP2 in a quadruple-zeta one, in our DFT code, 4 runs (15 atoms): 38 to 85 s each on 16 vCPUs (AMD EPYC, Intel Xeon)."]}